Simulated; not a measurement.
{"formula": "KNaSmNbO5", "space_group": "P4/nmm", "property": "effective masses", "method": {"name": "r²SCAN without spin–orbit coupling or phonons, as the bare bands' conductivity masses, averaged over each edge's carriers at 300 K", "program": "Our DFT code and BoltzTraP2 26.3.1", "known_error": "We have no test with 4f electrons in the core, and in our tests against HSE06 with spin–orbit coupling, r²SCAN's mean masses were 8% off for the electrons of 12 semiconductors and 13% off for the holes of nine, which were mostly too light."}, "notes": ["A carrier's mass is the harmonic mean over directions.", "The distance to the next band is the least at one k-point, among the states within 0.1 eV of the edge.", "Real 4f levels, which are left out, can lie within the gap, and then take the place of a band edge.", "Values are capped at 50 mₑ. A heavier mass is only rough, and the interpolation's noise can make it far too light.", "The remaining notes are on the crystal's structure and ground state.", "Sm is calculated as trivalent, with its 4f electrons held in the core, so their moment and levels are left out. Its PAW file is pslibrary's, regenerated with an added f projector that was set by agreement with VASP.", "Sm's empty 4f level may really lie below the conduction band, and narrow the gap.", "The gap in r²SCAN is usually too narrow, unless a real 4f level lies inside it."], "structure": {"origin_choice": 2, "cell": {"a": 5.685, "c": 8.23}, "sites": [["K", "2a", 0.75, 0.25, 0], ["Na", "2c", 0.25, 0.25, 0.2413], ["Sm", "2b", 0.75, 0.25, 0.5], ["Nb", "2c", 0.25, 0.25, 0.7414], ["O", "2c", 0.25, 0.25, 0.9651], ["O", "8j", 0.0186, 0.0186, 0.6692]], "relaxed_in": "r²SCAN", "starting_structure": "a calculated one from the Materials Project"}, "values": {"electron_mass_mₑ": 0.87, "electron_masses_by_direction_mₑ": {"in the ab plane": 0.78, "along c": 1.1}, "electron_density_of_states_mass_mₑ": 0.87, "effective_density_of_conduction_states_at_300_K_per_cm3": 2e+19, "conduction_bottom_at": "Z", "distance_to_the_next_conduction_band_eV": 0.24, "hole_mass_mₑ": 1.7, "hole_masses_by_direction_mₑ": {"in the ab plane": 1.1, "along c": "over 50"}, "hole_density_of_states_mass_mₑ": 3.1, "effective_density_of_valence_states_at_300_K_per_cm3": 1.4e+20, "valence_top_at": "Γ", "distance_to_the_next_valence_band_eV": 0.4}, "ground_state": {"method": "r²SCAN", "program": "our DFT code", "energy_above_hull_meV_per_atom": 0, "magnetic_order_without_4f_moments": "none"}, "notes_on_the_results": {"notes": ["The valence band comes within 0.02 eV of its top at Z too.", "Holes, whose edge lies at Γ: 1.11 mₑ in the ab plane and 52000 along c, with a harmonic mean of 1.67. Their band comes within 0.02 eV of that edge at Z, where the gap counts as direct. Their density-of-states mass, with all bands and valleys, is 3.11 mₑ. At the edge's own wavevector, the next band lies 0.48 eV lower. Among the states within 0.1 eV of the edge, that vertical distance falls to about 0.40 eV."]}, "run_times": {"this_property": ["Our DFT code, r²SCAN single point with band energies, 2 runs (18 atoms, 36 k-points): 10 s (bands at 1 k-point) and 18 s (bands at 30 k-points) on 4 vCPUs (AMD EPYC).", "Our DFT code, r²SCAN single point with band energies, 4 runs (18 atoms, 36 k-points): from 9 s (bands at 86 k-points) to 16 s (bands at 320 k-points) on 16 vCPUs (AMD EPYC), summing to 52 s.", "BoltzTraP2, band interpolation and Boltzmann transport (18 atoms, 4 bands, 192 irreducible k-points): 4 s on 4 vCPUs (AMD EPYC).", "Together these used 16 vCPU-minutes."]}}